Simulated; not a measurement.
{"formula": "Mg2Pd4GaSn", "space_group": "R-3m", "property": "optical response and colour of a metal", "method": {"name": "r²SCAN", "program": "dft", "known_error": "In our tests on 21 metals, its reflectance near 633 nm missed the measured one by 4 percentage points in the median, but by 19 to 28 in copper, TiN and AuAl₂, and in an earlier test by 38 in VN."}, "notes": ["The spectrum is that of independent particles, without local fields or spin–orbit coupling. The free electrons' damping isn't calculated, but taken as 0.1 eV. The transitions between bands are smeared by 0.1 eV, and their lifetimes, which would smooth peaks and dips, are left out.", "A reflectance is a flat surface's at normal incidence, and the colour is that of its mirror reflection in daylight. They and ε are means over polarisations. The film is free-standing and has that mean ε, and the sunlight is AM1.5G. The sphere is far smaller than the wavelength, and a value for a range is a mean over photon energy. The dip is the lowest clear local minimum from 390 to 750 nm, and its place is only rough.", "The lowest plasmon is taken as the first energy at which ε₁ rises through zero with an ε₂ under 2, or under 5 if that zero is sharp. The strongest peak of energy loss can lie far higher. Over 8 eV ε₁ often grazes zero, so the plasmon can be many eV wide, and another zero could have counted. Its energy hasn't been tested against measurement."], "structure": {"cell": {"a": 4.465, "c": 21.976}, "sites": [["Mg", "6c", 0, 0, 0.2502], ["Pd", "6c", 0, 0, 0.1188], ["Pd", "6c", 0, 0, 0.3713], ["Ga", "3a", 0, 0, 0], ["Sn", "3b", 0, 0, 0.5]], "relaxed_in": "r²SCAN", "starting_structure": "a calculated one from the Alexandria database"}, "values": {"unscreened_plasma_energy_of_free_electrons_eV": 6.37, "least_unscreened_plasma_energy_over_polarisations_eV": 5.57, "polarisation_of_plasmon_and_onset": "across c", "lowest_plasmon_eV": 14.71, "interband_onset_eV": null, "reflectance_percent": {"450 nm": 20, "550 nm": 53, "633 nm": 77, "650 nm": 81}, "permittivity_at_633_nm": {"ε1": -7.5, "ε2": 3.3}, "dip_in_reflectance": {"wavelength_nm": 460, "reflectance_percent": 20}, "interband_ε2": {"0.5 eV": 131, "0.75 eV": 37, "1 eV": 13, "1.25 eV": 6.0, "1.5 eV": 3.0, "2 eV": 2.8, "3 eV": 6.2, "5 eV": 6.5}, "plasmonic_quality_−ε1/ε2_at_633_nm": 2.3, "colour_CIELAB": {"L*": 79, "a*": 10, "b*": 41, "C*": 42}, "sunlight_absorbed_by_an_opaque_piece_percent": 27, "daylight_through_a_10_nm_film_percent": 66, "width_of_hyperbolic_range_eV": 0.0, "absorption_of_a_small_sphere_in_water_um2_per_um3": {"400 to 700 nm": 35, "700 to 1350 nm": 1.8}, "mean_interband_ε2_from_800_to_2500_nm": 28}, "ground_state": {"method": "r²SCAN", "program": "dft", "energy_above_hull_meV_per_atom": 4, "magnetic_order": "none"}, "notes_on_the_results": {"notes": ["The free electrons' plasma energy is 6.37 eV (6.7 across c and 5.6 along c). The plasmon is given for light polarised across c, where the crystal conducts best. That polarisation's ε₁ first rises through zero at 2.53 eV, but with an ε₂ of 3.7 that is too damped to count as a plasmon. With such a loss a zero counts only if its width is under a fifth of its energy, and this one's width is 0.66 eV. The lowest zero that is sharp, or has little loss, is the plasmon at 14.71 eV.", "Up to 8 eV, the mean ε₂ of the transitions between bands has a local peak of 11 at 3.5 eV. For light polarised across c, the ε₂ of the transitions between bands is already over 1 at 0.3 eV, the lowest energy that is looked at, so no onset is given. A clear window, in which it stays under 1 just above the plasmon, is looked for only where the plasmon lies under 5 eV.", "At 633 nm, depending on the polarisation, it reflects 77% across c and 79% along c, a contrast of 3 points by the unrounded values.", "Between 0.5 and 5 eV, a small sphere of it in water absorbs with its most prominent peak at 2.25 eV, where its cross-section for each volume is 67 μm² per μm³ and ε is −3.6 + 3.4i for the polarisation that absorbs most. The sphere's plasmon needs ε₁ near −3.5 and a small ε₂.", "From 3.70 eV to 3.89 eV, ε₁ is negative for one polarisation and positive for another. But to count as hyperbolic it has to be larger in size than ε₂ in both, and no such range is 0.05 eV wide. Within that stretch it comes nearest at 3.80 eV, where ε is 0.59 + 10i across c and −0.60 + 11i along c."]}, "run_times": {"this_property": ["r²SCAN single point with independent-particle optics (8 atoms, 500 k-points, 120 bands, k·p interpolation between the k-points): 85 s on 4 vCPUs (AMD EPYC)."]}}